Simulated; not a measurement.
{"formula": "ZnCr2O4", "space_group": "Fd-3m", "property": "the elastic constants, and the bulk, shear and Young's moduli", "method": {"name": "small strains, starting from the crystal as relaxed in r²SCAN", "program": "our DFT code", "run_in": "r²SCAN", "as_run": ["Our DFT code strained the relaxed crystal, in r²SCAN."], "in_general": "The cell is strained slightly along each independent direction, its atoms are relaxed, and the elastic constants are read from the stresses, in the ground state's own method and magnetic order. The moduli are Hill's means for a dense polycrystal at 0 K. They say how a perfect crystal gives at first, and nothing of when it yields or breaks. Our DFT code, VASP or ABINIT gives the forces and stresses, and our own scripts fit the constants to them. Outside our DFT code they also relax the atoms, and they correct VASP's stress for its cutoff."}, "notes": ["Our DFT code strained the relaxed crystal, in r²SCAN."], "structure": {"origin_choice": 2, "cell": {"a": 8.316}, "sites": [["Zn", "8a", 0.125, 0.125, 0.125], ["Cr", "16d", 0.5, 0.5, 0.5], ["O", "32e", 0.2612, 0.2612, 0.2612]], "relaxed_in": "r²SCAN", "starting_structure": "a measured one from the Crystallography Open Database"}, "values": {"bulk_modulus_in_GPa": 200, "shear_modulus_in_GPa": 76, "Young's_modulus_in_GPa": 203}, "notes_on_the_results": {"notes": ["Elastic constants in GPa (atoms relaxed under strains of about 1%, averaged over magnetic domains): C₁₁ = 280, C₁₂ = 160, C₄₄ = 90.0.", "A polycrystal, by Hill's mean: bulk modulus 200 GPa, shear modulus 76.4 GPa, Young's modulus 203 GPa, Poisson's ratio 0.33."]}, "run_times": {"this_calculation": ["Our DFT code, r²SCAN relaxation in a fixed cell for the elastic constants, 5 runs (28 atoms, 64 k-points, spin-polarised): from 2.3 min (4 steps) to 9.8 min (5 steps) on 16 vCPUs (Intel Xeon), summing to 31 min."]}}